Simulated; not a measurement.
{"formula": "Pd7P3", "space_group": "R-3", "property": "plasma frequency and Fermi velocity", "method": {"name": "r²SCAN", "program": "The DFT code and BoltzTraP2 26.3.1", "known_error": "In our tests on 28 metals, its plasma frequencies missed the measured ones by 13% in the median and were mostly too high, most of all in the magnets Fe and FeSn, at 1.7 and 2.6 times the measured."}, "notes": ["BoltzTraP2 interpolated the bands from 903 irreducible k-points. The sums over the Fermi surface are at 300 K, without spin–orbit coupling. The plasma frequency is Drude's, unscreened. All electrons are taken to have one mean free path λ, which isn't calculated. Correlations that make electrons heavier are left out."], "structure": {"cell": {"a": 11.984, "c": 7.126}, "sites": [["Pd", "6c", 0, 0, 0.1989], ["Pd", "18f", 0.0307, 0.2364, 0.3818], ["Pd", "18f", 0.072, 0.5736, 0.6516], ["P", "18f", 0.0089, 0.1931, 0.7177]], "relaxed_in": "r²SCAN", "starting_structure": "a calculated one from the Materials Project"}, "values": {"plasma_frequency_eV": 2.92, "rms_fermi_velocity_1e5_m_per_s": 3.7, "resistivity_times_mean_free_path_1e-16_ohm_m2": 23.1, "lowest_plasma_frequency_eV": 2.87, "highest_plasma_frequency_eV": 3.01, "resistivity_times_mean_free_path_along_best_axis_1e-16_ohm_m2": 21.8, "resistivity_times_mean_free_path_along_worst_axis_1e-16_ohm_m2": 23.8}, "ground_state": {"method": "r²SCAN", "program": "dft", "energy_above_hull_meV_per_atom": 5, "magnetic_order": "none"}, "notes_on_the_results": {"notes": ["The plasma frequency is 2.87 eV in the ab plane and 3.01 along c, with a root mean square of 2.92.", "The resistivity times λ is 23.8 × 10⁻¹⁶ Ω m² in the ab plane and 21.8 along c, with a harmonic mean of 23.1.", "The remaining notes are on the crystal's structure and ground state.", "The crystal's relaxation began in space group R3 with 20 atoms in the primitive cell, and ended within 0.03 Å of the higher symmetry of space group R-3."]}, "run_times": {"this_property": ["r²SCAN single point with band energies, 8 runs (20 atoms, 175 k-points): from 24 s (bands at 50 k-points) to 98 s (bands at 451 k-points) on 16 vCPUs (AMD EPYC), summing to 9.2 min.", "BoltzTraP2, band interpolation and Boltzmann transport, 4 runs (20 atoms, 7 bands): from 3 s (50 irreducible k-points) to 7 s (903 irreducible k-points) on 4 vCPUs (AMD EPYC), summing to 18 s.", "Together these used 2.5 vCPU-hours."]}}